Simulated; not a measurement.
{"formula": "Mg3CdO4", "space_group": "Pmn2_1", "property": "infrared spectrum", "method": {"name": "r²SCAN, from the harmonic vibrations at Γ and the Born charges", "program": "dft", "known_error": "In our tests of r²SCAN on 200 measured infrared and Raman lines of 41 crystals, half of the frequencies were within 1.6% and nine in ten within 7%, soft ones worst, but no intensity was compared with a measurement."}, "notes": ["By symmetry, the optical modes are 10A2, seen in Raman spectra alone; and 13A1 + 9B1 + 13B2, seen in both Raman and infrared spectra.", "Only a few kinds of bond are examined in naming a mode's motion, so it may also stretch others.", "The lines are at their harmonic, transverse frequencies. Stability away from Γ wasn't calculated. Intensities are areas, averaged over directions and for a mole of the formula as it's written. A relative one has the largest as 100, and is null where symmetry forbids the line. Brackets give the direction of the field that is absorbed. Only the main shares of the kinetic energy are given.", "The remaining notes are on the crystal's structure and ground state.", "The gap in r²SCAN is typically 20 to 30% too narrow, by our tests."], "caution": "Some of these results are doubtful; see the notes after them.", "values": {"infrared_active_lines": 35, "strongest_line_cm-1": 510, "its_intensity_km_per_mol": 476, "total_intensity_km_per_mol": 4060, "highest_polar_longitudinal_frequency_cm-1": 679, "lines": [{"frequency_cm-1": 86, "symmetry": "A2", "relative_intensity": null, "raman_active": true, "kinetic_energy": "Cd 82%"}, {"frequency_cm-1": 97, "symmetry": "A1 (∥ c)", "relative_intensity": 0, "raman_active": true, "kinetic_energy": "Cd 86%"}, {"frequency_cm-1": 103, "symmetry": "B2 (∥ b)", "relative_intensity": 0, "raman_active": true, "kinetic_energy": "Cd 94%"}, {"frequency_cm-1": 150, "symmetry": "B1 (∥ a)", "relative_intensity": 1, "raman_active": true, "kinetic_energy": "Cd 42%, Mg 34%, O 24%"}, {"frequency_cm-1": 154, "symmetry": "A2", "relative_intensity": null, "raman_active": true, "kinetic_energy": "Mg 61%, O 38%"}, {"frequency_cm-1": 162, "symmetry": "A1 (∥ c)", "relative_intensity": 9, "raman_active": true, "kinetic_energy": "Cd 53%, Mg 27%, O 20%"}, {"frequency_cm-1": 171, "symmetry": "B2 (∥ b)", "relative_intensity": 2, "raman_active": true, "kinetic_energy": "Cd 46%, Mg 32%, O 22%"}, {"frequency_cm-1": 194, "symmetry": "A1 (∥ c)", "relative_intensity": 0, "raman_active": true, "kinetic_energy": "Mg 61%, O 35%"}, {"frequency_cm-1": 217, "symmetry": "A2", "relative_intensity": null, "raman_active": true, "kinetic_energy": "Mg 66%, O 34%"}, {"frequency_cm-1": 224, "symmetry": "B2 (∥ b)", "relative_intensity": 2, "raman_active": true, "kinetic_energy": "Mg 64%, O 32%"}, {"frequency_cm-1": 228, "symmetry": "B1 (∥ a)", "relative_intensity": 0, "raman_active": true, "kinetic_energy": "Mg 64%, O 33%"}, {"frequency_cm-1": 280, "symmetry": "A2", "relative_intensity": null, "raman_active": true, "kinetic_energy": "Mg 56%, O 34%"}, {"frequency_cm-1": 312, "symmetry": "B1 (∥ a)", "relative_intensity": 2, "raman_active": true, "kinetic_energy": "Mg 72%, O 26%"}, {"frequency_cm-1": 318, "symmetry": "A1 (∥ c)", "relative_intensity": 0, "raman_active": true, "kinetic_energy": "Mg 71%, O 28%"}, {"frequency_cm-1": 319, "symmetry": "A2", "relative_intensity": null, "raman_active": true, "kinetic_energy": "Mg 78%, O 22%"}, {"frequency_cm-1": 324, "symmetry": "B2 (∥ b)", "relative_intensity": 0, "raman_active": true, "kinetic_energy": "O 57%, Mg 41%"}, {"frequency_cm-1": 359, "symmetry": "B1 (∥ a)", "relative_intensity": 13, "raman_active": true, "kinetic_energy": "Mg 67%, O 27%"}, {"frequency_cm-1": 360, "symmetry": "B2 (∥ b)", "relative_intensity": 0, "raman_active": true, "kinetic_energy": "Mg 53%, O 45%"}, {"frequency_cm-1": 371, "symmetry": "A1 (∥ c)", "relative_intensity": 4, "raman_active": true, "kinetic_energy": "Mg 64%, O 30%"}, {"frequency_cm-1": 379, "symmetry": "A1 (∥ c)", "relative_intensity": 40, "raman_active": true, "kinetic_energy": "O 67%, Mg 32%"}, {"frequency_cm-1": 389, "symmetry": "B2 (∥ b)", "relative_intensity": 0, "raman_active": true, "kinetic_energy": "Mg 63%, O 35%"}, {"frequency_cm-1": 411, "symmetry": "A1 (∥ c)", "relative_intensity": 80, "raman_active": true, "kinetic_energy": "Mg 69%, O 31%"}, {"frequency_cm-1": 421, "symmetry": "A2", "relative_intensity": null, "raman_active": true, "kinetic_energy": "O 86%"}, {"frequency_cm-1": 437, "symmetry": "B2 (∥ b)", "relative_intensity": 0, "raman_active": true, "kinetic_energy": "Mg 75%, O 24%"}, {"frequency_cm-1": 443, "symmetry": "B2 (∥ b)", "relative_intensity": 90, "raman_active": true, "kinetic_energy": "O 83%"}, {"frequency_cm-1": 449, "symmetry": "A1 (∥ c)", "relative_intensity": 9, "raman_active": true, "kinetic_energy": "O 68%, Mg 31%"}, {"frequency_cm-1": 454, "symmetry": "B1 (∥ a)", "relative_intensity": 76, "raman_active": true, "kinetic_energy": "O 66%, Mg 33%"}, {"frequency_cm-1": 471, "symmetry": "A1 (∥ c)", "relative_intensity": 66, "raman_active": true, "kinetic_energy": "O 85%"}, {"frequency_cm-1": 482, "symmetry": "B1 (∥ a)", "relative_intensity": 18, "raman_active": true, "kinetic_energy": "O 89%", "motion": "stretches Mg–O"}, {"frequency_cm-1": 494, "symmetry": "A2", "relative_intensity": null, "raman_active": true, "kinetic_energy": "O 64%, Mg 36%", "motion": "stretches Mg–O"}, {"frequency_cm-1": 506, "symmetry": "B2 (∥ b)", "relative_intensity": 84, "raman_active": true, "kinetic_energy": "O 64%, Mg 36%", "motion": "stretches Mg–O"}, {"frequency_cm-1": 510, "symmetry": "B1 (∥ a)", "relative_intensity": 100, "raman_active": true, "kinetic_energy": "O 73%, Mg 27%", "motion": "stretches Mg–O"}, {"frequency_cm-1": 512, "symmetry": "A1 (∥ c)", "relative_intensity": 52, "raman_active": true, "kinetic_energy": "O 69%, Mg 31%", "motion": "stretches Mg–O"}, {"frequency_cm-1": 518, "symmetry": "A2", "relative_intensity": null, "raman_active": true, "kinetic_energy": "O 66%, Mg 34%", "motion": "stretches Mg–O"}, {"frequency_cm-1": 519, "symmetry": "B2 (∥ b)", "relative_intensity": 38, "raman_active": true, "kinetic_energy": "O 76%, Mg 24%", "motion": "stretches Mg–O"}, {"frequency_cm-1": 522, "symmetry": "A1 (∥ c)", "relative_intensity": 1, "raman_active": true, "kinetic_energy": "O 73%, Mg 27%", "motion": "stretches Mg–O"}, {"frequency_cm-1": 527, "symmetry": "B1 (∥ a)", "relative_intensity": 37, "raman_active": true, "kinetic_energy": "O 68%, Mg 32%", "motion": "stretches Mg–O"}, {"frequency_cm-1": 529, "symmetry": "B2 (∥ b)", "relative_intensity": 11, "raman_active": true, "kinetic_energy": "O 77%, Mg 23%", "motion": "stretches Mg–O"}, {"frequency_cm-1": 534, "symmetry": "A1 (∥ c)", "relative_intensity": 37, "raman_active": true, "kinetic_energy": "O 81%, Mg 19%", "motion": "stretches Mg–O"}, {"frequency_cm-1": 540, "symmetry": "A2", "relative_intensity": null, "raman_active": true, "kinetic_energy": "O 74%, Mg 26%", "motion": "stretches Mg–O"}, {"frequency_cm-1": 544, "symmetry": "B2 (∥ b)", "relative_intensity": 27, "raman_active": true, "kinetic_energy": "O 79%, Mg 21%", "motion": "stretches Mg–O"}, {"frequency_cm-1": 548, "symmetry": "B1 (∥ a)", "relative_intensity": 31, "raman_active": true, "kinetic_energy": "O 69%, Mg 31%", "motion": "stretches Mg–O"}, {"frequency_cm-1": 555, "symmetry": "A1 (∥ c)", "relative_intensity": 0, "raman_active": true, "kinetic_energy": "O 79%, Mg 21%", "motion": "stretches Mg–O"}, {"frequency_cm-1": 560, "symmetry": "A2", "relative_intensity": null, "raman_active": true, "kinetic_energy": "O 70%, Mg 30%", "motion": "stretches Mg–O"}, {"frequency_cm-1": 588, "symmetry": "B2 (∥ b)", "relative_intensity": 22, "raman_active": true, "kinetic_energy": "O 76%, Mg 24%", "motion": "stretches Mg–O"}]}, "structure": {"cell": {"a": 6.705, "b": 5.798, "c": 5.269}, "sites": [["Mg", "2a", 0, 0.1748, 0], ["Mg", "4b", 0.2488, 0.6642, 0.0006], ["Cd", "2a", 0, 0.8355, 0.5057], ["O", "2a", 0, 0.1978, 0.6256], ["O", "2a", 0, 0.8402, 0.0797], ["O", "4b", 0.2311, 0.3457, 0.127]], "relaxed_in": "r²SCAN", "starting_structure": "a calculated one from the Alexandria database"}, "ground_state": {"method": "r²SCAN", "program": "dft", "energy_above_hull_meV_per_atom": 106, "magnetic_order": "none"}, "notes_on_the_results": {"notes": ["The second strongest line, at 443 cm⁻¹, is 90% as strong as the strongest, so a small error could make them change places.", "The Born charges, as means over directions and each element's atoms, are 1.85 for Mg, 2.10 for Cd and −1.92 for O.", "The remaining notes are on the crystal's structure and ground state.", "Another structure of this formula, one built by analogy with a form of Ca₃CdO₄, in space group Cmmm, lies 29 meV per atom below the crystal."]}, "run_times": {"this_property": ["r²SCAN DFPT Γ-point phonons, permittivity and Born charges with their ground state (16 atoms, 72 k-points, further k-points of its own for the field's response): 63 s on 16 vCPUs (AMD EPYC)."]}}